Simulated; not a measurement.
{"formula": "YBi(BO3)2", "space_group": "R-3", "property": "Seebeck coefficient against doping and temperature", "of": {"carriers": "holes"}, "method": {"name": "Boltzmann equation at a constant relaxation time, on HSE06's bands with spin–orbit coupling, as our own script fitted them to its levels and r²SCAN's", "program": "The DFT code and BoltzTraP2 26.3.1", "known_error": "In our only tests with gaps over 1 eV in r²SCAN, on three oxides and TiCoSb, whose gaps reach 2.2 eV, it fell short of all 14 measured coefficients, typically by a third."}, "notes": ["BoltzTraP2 interpolated the bands from 243 k-points that symmetry leaves distinct, and misses further points near the edges by about 1 meV.", "Each mass is that of one parabolic band with as many holes and the same conductivity or Seebeck coefficient.", "The values without an axis are for grains of all orientations side by side.", "While one sign of carrier conducts, the coefficient depends on how the relaxation time changes with energy, and not on its length. The second set of values has scattering in proportion to the density of states, which in doped crystals missed measurements by more, nearly always falling short, and sometimes had the wrong sign.", "Doping only moves the Fermi level in the static crystal's bands, which is crude at 10²¹ per cm³. Phonon drag and polarons are left out, and whether the crystal can be so doped or so heated isn't calculated.", "The remaining notes are on the crystal's structure and ground state.", "With spin–orbit coupling a gap in r²SCAN is usually too narrow, so it needn't be nearer the real one than the gap without."], "caution": "Some of these results are doubtful; see the notes after them.", "values": {"net_doping_per_cm3": [1e+18, 1e+19, 1e+20, 1e+21], "seebeck_coefficient_microvolt_per_K": {"300 K": [737, 539, 342, 155], "600 K": [803, 605, 406, 209], "900 K": [827, 629, 430, 231]}, "seebeck_coefficient_with_scattering_by_density_of_states_microvolt_per_K": {"300 K": [682, 484, 289, 120], "600 K": [780, 581, 384, 196], "900 K": [827, 629, 431, 237]}, "seebeck_coefficient_by_axis_microvolt_per_K": {"a": {"300 K": [735, 537, 340, 153], "600 K": [802, 603, 405, 208], "900 K": [827, 628, 430, 230]}, "c": {"300 K": [741, 543, 346, 160], "600 K": [806, 608, 409, 212], "900 K": [828, 630, 431, 231]}}, "conductivity_over_relaxation_time_1e18_per_ohm_m_s": {"300 K": [0.013, 0.13, 1.3, 12], "600 K": [0.01, 0.1, 1.0, 9.8], "900 K": [0.0087, 0.087, 0.86, 8.2]}, "conductivity_over_relaxation_time_by_axis_1e18_per_ohm_m_s": {"a": {"300 K": [0.014, 0.14, 1.3, 12], "600 K": [0.011, 0.11, 1.1, 10], "900 K": [0.009, 0.09, 0.89, 8.5]}, "c": {"300 K": [0.012, 0.12, 1.1, 11], "600 K": [0.0096, 0.096, 0.95, 9.1], "900 K": [0.0081, 0.081, 0.8, 7.7]}}, "fermi_level_below_the_valence_band_top_eV": {"300 K": [-0.16, -0.1, -0.04, 0.04], "600 K": [-0.37, -0.26, -0.13, 0.0], "900 K": [-0.61, -0.43, -0.25, -0.06]}, "conductivity_mass_in_electron_masses": {"300 K": [2.2, 2.2, 2.2, 2.4], "600 K": [2.7, 2.7, 2.7, 2.9], "900 K": [3.3, 3.3, 3.3, 3.4]}, "seebeck_mass_in_electron_masses": {"300 K": [6.6, 6.6, 6.6, 6.4], "600 K": [5.5, 5.5, 5.5, 5.2], "900 K": [4.4, 4.4, 4.4, 4.2]}, "highest_power_factor_over_relaxation_time_1e10_W_per_m_K2_s": {"300 K": 29, "600 K": 43, "900 K": 44}, "doping_at_that_power_factor_per_cm3": {"300 K": 9e+20, "600 K": 1e+21, "900 K": 1e+21}, "seebeck_coefficient_at_that_power_factor_microvolt_per_K": {"300 K": 164, "600 K": 209, "900 K": 231}, "gap_of_these_bands_eV": 4.31}, "structure": {"cell": {"a": 5.052, "c": 16.888}, "sites": [["Y", "3a", 0, 0, 0], ["Bi", "3b", 0, 0, 0.5], ["B", "6c", 0, 0, 0.2512], ["O", "18f", 0.0155, 0.2802, 0.7485]], "relaxed_in": "r²SCAN", "starting_structure": "a calculated one, made by putting other elements into a structure from the Materials Project or the Crystallography Open Database and relaxing it with the learned potential PET-OMat"}, "ground_state": {"method": "r²SCAN", "program": "dft", "energy_above_hull_meV_per_atom": 23, "magnetic_order": "none"}, "notes_on_the_results": {"notes": ["The bands are r²SCAN's, corrected by a fit to HSE06's own levels at 51 k-points. Near the edges the fit misses a point that is left out of it by about 1 meV, on average.", "The bands have a gap of 4.31 eV, against a gap of 3.50 eV in r²SCAN with spin–orbit coupling.", "Within 0.3 eV of their top, the valence bands have maxima at a point near k = (0.21, 0.14, 0.5) (6 valleys). Here k is in the reciprocal axes of the conventional cell. Valleys with a barrier of under 15 meV between them count as one.", "The highest power factor is sought among the dopings of 10¹⁷ to 10²¹ per cm³ that give the coefficient the carriers' own sign, and leave the Fermi level within 0.5 eV of the gap. At 600 and 900 K it is still rising at one of those limits.", "The remaining notes are on the crystal's structure and ground state.", "Without spin–orbit coupling, a wide gap in r²SCAN of an oxide of Bi is typically within about 10% of the measured edge of absorption."]}, "run_times": {"this_property": ["r²SCAN+SOC single point with band energies, 4 runs (10 atoms, 81 k-points): from 7 s (bands at 10 k-points) to 17 s (bands at 122 k-points) on 16 vCPUs (AMD EPYC), summing to 47 s.", "r²SCAN+SOC single point with band energies (10 atoms, 81 k-points, bands at 4 k-points): 9 s on 4 vCPUs (AMD EPYC).", "Gaussian-process model of a hybrid's correction to the bands, 3 runs: 1 to 2 s each on 4 vCPUs (AMD EPYC), summing to 4 s.", "HSE06+SOC single point with band energies, 2 runs (10 atoms, 50 k-points, light settings): 56 s (bands at 23 k-points) and 60 s (bands at 18 k-points) on 16 vCPUs (AMD EPYC).", "BoltzTraP2, band interpolation and Boltzmann transport (10 atoms, 3 bands, 243 irreducible k-points): 3 s on 4 vCPUs (AMD EPYC).", "BoltzTraP2, band interpolation and search for valleys (10 atoms, 3 bands, 243 irreducible k-points): 2 s on 4 vCPUs (AMD EPYC).", "Together these used 45 vCPU-minutes."]}}